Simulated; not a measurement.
{"formula": "Y3Al2", "space_group": "I4/mcm", "property": "electric field gradients and quadrupole couplings", "method": {"name": "r²SCAN", "program": "dft", "known_error": "In our tests on 74 crystals, none a known magnet or with a U, 83 quadrupole couplings lay typically 10% from the measured ones, but small ones can be far off, and in four salts with nearly degenerate d orbitals Fe's Mössbauer splittings were mostly 1.6 to 3 times too large."}, "notes": ["The gradients are for atoms at rest. Vzz is the tensor's principal value of largest size. A coupling is the size of eQVzz/h, for the isotope's tabulated quadrupole moment Q (Stone, IAEA, INDC(NDS)-0833, 2021). A site's number counts its element's sites in the structure's order.", "The gradients are those of the magnetic state, whose order, uneven filling of the orbitals or slight distortion can give a site a gradient or an asymmetry that the structure's symmetry forbids. Where it makes a site's atoms differ, the largest is given. An NQR line leaves out the hyperfine field of that order, which would split it."], "caution": "Some of these results are doubtful; see the notes after them.", "structure": {"cell": {"a": 11.804, "c": 15.239}, "sites": [["Y", "8g", 0, 0.5, 0.1492], ["Y", "8h", 0.1693, 0.6693, 0], ["Y", "32m", 0.0653, 0.2031, 0.1347], ["Al", "4a", 0, 0, 0.25], ["Al", "4c", 0, 0, 0], ["Al", "8h", 0.3851, 0.8851, 0], ["Al", "16l", 0.1795, 0.6795, 0.2027]], "relaxed_in": "r²SCAN", "starting_structure": "a guess, made by putting other elements into another crystal's structure, and relaxing or resizing it with learned potentials"}, "values": {"sites": {"Y1": {"Vzz_1e21_V_per_m2": 7.44, "asymmetry": 0.8}, "Y2": {"Vzz_1e21_V_per_m2": -5.05, "asymmetry": 0.74}, "Y3": {"Vzz_1e21_V_per_m2": -3.92, "asymmetry": 0.98}, "Al1": {"Vzz_1e21_V_per_m2": 1.78, "asymmetry": 0.0, "Vzz_axis": "along c", "isotope": "27Al", "quadrupole_coupling_size_MHz": 6.3, "highest_NQR_line_MHz": 1.89}, "Al2": {"Vzz_1e21_V_per_m2": 0.13, "asymmetry": 0.0, "Vzz_axis": "along c", "isotope": "27Al", "quadrupole_coupling_size_MHz": 0.467, "highest_NQR_line_MHz": 0.14}, "Al3": {"Vzz_1e21_V_per_m2": 1.56, "asymmetry": 0.67, "Vzz_axis": "at right angles to c", "isotope": "27Al", "quadrupole_coupling_size_MHz": 5.52, "highest_NQR_line_MHz": 1.54}, "Al4": {"Vzz_1e21_V_per_m2": 0.58, "asymmetry": 0.76, "Vzz_axis": "at 20° to its shortest bond (to Al)", "isotope": "27Al", "quadrupole_coupling_size_MHz": 2.04, "highest_NQR_line_MHz": 0.563}}}, "ground_state": {"method": "r²SCAN", "program": "dft", "energy_above_hull_meV_per_atom": 0, "magnetic_order": "ferromagnetic", "kind_of_order_is_decided_in_this_method": false}, "notes_on_the_results": {"notes": ["At Al2, a coarser mesh of k-points changes the gradient by 12%.", "By Löwdin's projections, Al1's p orbital along the axis of Vzz holds 0.77 electrons, and the two across it 0.90 each on average; Al3's p orbital along the axis of Vzz holds 0.86 electrons, and the two across it 0.95 each on average; Al4's p orbital along the axis of Vzz holds 0.80 electrons, and the two across it 0.92 each on average. These counts move charge from anions to cations, so they compare only between sites with like neighbours, and to about 0.03 electron. In our tests an imbalance of under 0.2 electron followed the gradient poorly.", "At Y1, Y2 and Y3, a coarser mesh of k-points may change the gradient by up to a quarter, or by 0.04 × 10²¹ V/m² where it is small.", "Where the asymmetry is near 1, Vzz's sign and axis say little.", "The remaining notes are on the crystal's structure and ground state.", "The magnetic order is undecided, since a rougher run with opposed spins, which are slight within the atomic spheres, ended near or below parallel spins and wasn't followed up. DFT often gives a metal weak moments that the real one lacks, so this one's may not be real."]}, "run_times": {"this_property": ["r²SCAN single point with electric field gradients, 2 runs (40 atoms, spin-polarised): 60 s (75 k-points) and 3.0 min (5×5×5 k-mesh) on 16 vCPUs.", "r²SCAN single point (40 atoms, 5×5×5 k-mesh, spin-polarised): 3.9 min on 16 vCPUs (Intel Xeon).", "Together these used 2.1 vCPU-hours."]}}